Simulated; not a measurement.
{"formula": "In2SiSeS2", "space_group": "P-1", "property": "one free layer's structure and bands, and the energy to peel it off the crystal", "method": {"name": "r²SCAN+rVV10, with HSE06 for the gap that is marked so", "program": "dft", "known_error": "In our tests its exfoliation energies lay within the wide scatter of measurements for three crystals and 35% under the one measurement for a fourth, the gaps of 11 monolayers were on average a fifth narrower than tunnelling spectra give on a substrate (which itself narrows them), and the ionisation energies of three dichalcogenides were within 0.15 eV of the usual values on a substrate, so that with the narrow gaps their affinities came out 0.4 to 0.6 eV too large, while wide-gap BN's ionisation energy was 1.5 eV too small. Those tests were all without HSE06."}, "notes": ["Here k is in the reciprocal vectors of the layer's cell.", "The layer's values leave out spin–orbit coupling.", "The shortest contact between the crystal's layers is S–S.", "The layer was relaxed with about 14 Å of vacuum between its images, keeping its symmetry, and wasn't tested for distortions or unstable vibrations. Its cell is converged to about 0.3% by its stress, with any steps made between relaxations in fixed cells.", "The space group and the ground state are the bulk crystal's, as are the sizes of the errors in the later notes, though their warnings about the method hold for the layer too.", "The remaining notes are on the crystal's structure and ground state.", "The gap in r²SCAN+rVV10 is typically 20 to 30% too narrow, by our tests."], "caution": "Some of these results are doubtful; see the notes after them.", "structure": {"free_layer": {"layer_group_in_its_standard_setting": "p-1", "cell": {"a": 6.379, "b": 8.355, "gamma": 96.4}, "columns": ["element", "x", "y", "height_Å"], "atoms": [["In", 0.9275, 0.061, -2.11], ["In", 0.2281, 0.5058, -1.399], ["In", 0.7719, 0.4942, 1.399], ["In", 0.0725, 0.939, 2.11], ["Si", 0.4399, 0.1563, -0.285], ["Si", 0.5602, 0.8437, 0.285], ["Se", 0.6466, 0.3547, -1.264], ["Se", 0.3534, 0.6453, 1.264], ["S", 0.4271, 0.9397, -1.502], ["S", 0.8629, 0.7848, -0.171], ["S", 0.1371, 0.2152, 0.171], ["S", 0.5729, 0.0603, 1.502]], "relaxed_in": "r²SCAN+rVV10"}, "bulk_crystal": {"cell": {"a": 6.385, "b": 6.67, "c": 8.23, "alpha": 113.75, "beta": 93.2, "gamma": 102.16}, "sites": [["In", "2i", 0.0146, 0.3762, 0.1477], ["In", "2i", 0.2778, 0.2454, 0.6003], ["Si", "2i", 0.4501, 0.0745, 0.1806], ["Se", "2i", 0.3097, 0.7523, 0.566], ["S", "2i", 0.1277, 0.0224, 0.2253], ["S", "2i", 0.5015, 0.7538, 0.995]], "relaxed_in": "r²SCAN+rVV10", "starting_structure": "a calculated one from the Open Quantum Materials Database"}}, "values": {"exfoliation_energy_meV_per_Å2": 23.4, "exfoliation_energy_meV_per_atom": 102, "layer_band_gap_eV": 2.36, "layer_gap_is_direct": null, "layer_least_direct_gap_eV": 2.41, "layer_least_direct_gap_at": "a point near k = (0.39, −0.2)", "layer_band_gap_hse06_eV": 2.71, "layer_ionisation_energy_eV": 5.29, "layer_electron_affinity_eV": 2.93, "layer_magnetic_order": "none", "layer_thickness_between_outermost_nuclei_Å": 4.22, "layer_strain_when_freed_percent": {"least": -2.4, "greatest": 3.4}, "layer_spacing_in_the_crystal_Å": 5.9, "shortest_contact_between_layers_Å": 3.42}, "ground_state": {"method": "r²SCAN+rVV10", "program": "dft", "energy_above_hull_meV_per_atom": 107, "magnetic_order": "none"}, "notes_on_the_results": {"notes": ["The layer's gap comes out indirect, with its valence top at a point near k = (0.46, 0.26) and its conduction bottom at a point near k = (0.33, −0.2), but by under 0.1 eV, too little for the method to settle.", "In HSE06, by the DFT code, at the same positions and without spin–orbit coupling, the layer's gap is 2.71 eV, direct or nearly so. The crystal's gap in HSE06 is 1.70 eV."]}, "run_times": {"this_property": ["r²SCAN+rVV10 single point, 14 runs (12 atoms, 60 k-points): 6 to 9 s each on 16 vCPUs (AMD EPYC), summing to 1.7 min.", "r²SCAN+rVV10 single point, 2 runs (12 atoms, 12 k-points, cell with vacuum): 15 to 18 s each on 4 vCPUs (AMD EPYC).", "r²SCAN+rVV10 relaxation in a fixed cell, 6 runs (12 atoms, 12 k-points, cell with vacuum): from 12 s (5 steps) to 18 s (9 steps) on 16 vCPUs (AMD EPYC), summing to 84 s.", "r²SCAN+rVV10 single point with band energies, 3 runs (12 atoms, 12 k-points, cell with vacuum): from 10 s (bands at 15 k-points) to 24 s (bands at 61 k-points) on 16 vCPUs (AMD EPYC), summing to 58 s.", "HSE06 single point with band energies (12 atoms, 9 k-points, bands at 4 k-points, cell with vacuum): 20 s on 32 vCPUs (AMD EPYC).", "HSE06 single point with band energies (12 atoms, 48 k-points, bands at 7 k-points): 27 s on 16 vCPUs (AMD EPYC).", "Together these used 85 vCPU-minutes."]}}